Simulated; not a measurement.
{"formula": "La2MgPd3Ga4", "space_group": "P-4m2", "property": "Bader charges", "method": {"name": "r²SCAN, with Bader's analysis of the density", "program": "our DFT code", "known_error": "In our tests on over 100 crystals, our DFT code's and VASP's mean charges of an element differed by 0.01 e in the median, and by about 0.3 e at most, in perchlorates, where our DFT code's match a calculation with all the electrons."}, "notes": ["Sites are numbered by element in the order of the structure's list, and are given only where an element's atoms differ by 0.05 e or more.", "A Bader charge is not an oxidation state: in a salt it's usually smaller, and in an alloy it also counts how the atoms share the space.", "Our own script averages the atoms' charges, and gives any maximum of the density on a bond between two like atoms of a non-metal or metalloid to those atoms.", "Electrons between the atoms, as in an electride, count as an atom's unless the density has a maximum there."], "values": {"mean_charges_e": {"La": 1.55, "Mg": 1.48, "Pd": -1.14, "Ga": -0.29}, "charges_of_unlike_sites_e": {"Pd1": -1.19, "Pd2": -1.11, "Ga1": 0.15, "Ga2": 0.16, "Ga3": -0.74}, "mean_basin_volumes_Å3": {"La": 22.6, "Mg": 6.9, "Pd": 23.8, "Ga": 19.8}}, "structure": {"cell": {"a": 4.302, "c": 10.955}, "sites": [["La", "2g", 0, 0.5, 0.2634], ["Mg", "1a", 0, 0, 0], ["Pd", "1b", 0.5, 0.5, 0], ["Pd", "2g", 0, 0.5, 0.6258], ["Ga", "1c", 0.5, 0.5, 0.5], ["Ga", "1d", 0, 0, 0.5], ["Ga", "2g", 0, 0.5, 0.8547]], "relaxed_in": "r²SCAN", "starting_structure": "a calculated one from the Alexandria database"}, "ground_state": {"method": "r²SCAN", "program": "our DFT code", "energy_above_hull_meV_per_atom": 61, "magnetic_order": "none"}, "run_times": {"this_property": ["Our DFT code, r²SCAN single point with Bader charges (10 atoms, 432 k-points): 43 s on 4 vCPUs (AMD EPYC)."]}}